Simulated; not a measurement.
{"formula": "Ba2CoSbO6", "space_group": "I4/mmm", "property": "band gap and magnetic moments under pressure", "method": {"name": "r²SCAN+U (U = 2.3 eV on Co), from cells of slightly less and more volume with the shape and atoms relaxed, at 0 K", "program": "dft", "known_error": "In our tests of r²SCAN on nine mostly stiff crystals without moments, the gap's dE/d ln V was on average 1.0 eV from the measured one and its dE/dP 7 meV per GPa, though a soft crystal's error per GPa can be many times that, and those tests say nothing of a magnet's slopes."}, "notes": ["The slopes leave out spin–orbit coupling, which can change them.", "The remaining notes are on the crystal's structure and ground state.", "In our tests on oxides, the gap in r²SCAN with a U missed measured ones by 0.5 eV on average, and was about as often too wide as too narrow.", "r²SCAN+U can choose the wrong magnetic order, or give one to a crystal that really has none."], "caution": "Some of these results are doubtful; see the notes after them.", "structure": {"cell": {"a": 5.831, "c": 7.86}, "sites": [["Ba", "4d", 0, 0.5, 0.25], ["Co", "2a", 0, 0, 0], ["Sb", "2b", 0, 0, 0.5], ["O", "4e", 0, 0, 0.2395], ["O", "8h", 0.2599, 0.2599, 0]], "relaxed_in": "r²SCAN+U (U = 2.3 eV on Co)", "starting_structure": "a calculated one from the Alexandria database"}, "values": {"gap_slope_with_pressure_meV_per_GPa": null, "gap_slope_with_log_volume_eV": null, "least_direct_gap_slope_with_log_volume_eV": null, "log_moment_slope_with_log_volume": 0.06, "hydrostatic_bulk_modulus_GPa": 126}, "ground_state": {"method": "r²SCAN+U", "program": "dft", "energy_above_hull_meV_per_atom": 10, "band_gap_eV": 1.49, "band_gap_with_spin_orbit_eV": 1.47, "magnetic_order": "antiferromagnetic", "kind_of_order_is_decided_in_this_method": false}, "notes_on_the_results": {"notes": ["With 2% less and more volume (steps of 0.02 in ln V), and the shape and atoms relaxed, in the same magnetic order, the pressure changes by +2.71 and −2.35 GPa, which is a bulk modulus of 126 GPa. Each 1% of volume changes a by 0.44% and c by 0.13%.", "The r²SCAN+U gap changes by +50 meV when squeezed and by −66 meV when stretched. Those make no single slope. The squeezed side alone gives a dE/d ln V of −2.50 eV and the stretched side −3.31, and neither counts as a result.", "The least direct gap changes by +75 meV when squeezed and by −65 meV when stretched. Those make no single slope. The squeezed side alone gives a dE/d ln V of −3.77 eV and the stretched side −3.24, and neither counts as a result.", "The integral of the spin density's size, which is 0.38 μB per atom, changes by −0.09% when squeezed and by +0.14% when stretched, so d ln m/d ln V is 0.06.", "The remaining notes are on the crystal's structure and ground state.", "The crystal lies 10 meV per atom above another structure of this formula, one built by analogy with a form of Ba₂CoIrO₆, in space group C2/m."]}, "run_times": {"this_property": ["r²SCAN+U relaxation in a fixed cell, 5 runs (20 atoms, 150 k-points, spin-polarised): from 14 s (1 step) to 24 s (4 steps) on 16 vCPUs (AMD EPYC), summing to 95 s.", "r²SCAN+U single point with band energies, 3 runs (20 atoms, 150 k-points, spin-polarised): from 13 s (bands at 16 k-points) to 16 s (bands at 27 k-points) on 16 vCPUs (AMD EPYC), summing to 43 s.", "Together these used 37 vCPU-minutes."]}}